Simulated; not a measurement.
{"formula": "RbMgAsI6", "space_group": "P312", "property": "point defect", "of": {"defect": "Ge on As's site"}, "method": {"name": "r²SCAN+rVV10 supercell at one k-point, searched from several starting structures in PBEsol, corrected for its size, and set against HSE06's band edges", "program": "VASP 6.6.1, with our DFT code for the band edges and the permittivity, and pydefect 0.10.1 for the correction", "known_error": "Twenty donors' levels were 0.15 eV from measured ones on average, but the seven deeper than 0.1 eV were 0.4 off and the worst 1.4, and localised holes were up to 0.8 eV too deep; formation energies were 0.5 eV off for Schottky and Frenkel pairs, nearly all in halides, and a like calculation of neutral oxygen vacancies was 0.8 eV off."}, "notes": ["Charges from +1 to −1 were calculated, in a supercell of 54 atoms whose images lie 12.9 Å apart. There, at one mean-value k-point, away from Γ, VASP relaxed nine defect structures with PBEsol, and then, with r²SCAN+rVV10, the best at each charge that the defect held. A relaxation stops, often at its first step in the second functional, once it is predicted to gain under 4 meV more in the first or 8 meV in the second, and that gain is counted. One that runs out of steps may have up to 50 meV left. The size correction (after Kumagai and Oba) uses a static permittivity of 5.6 to 13.1 by axis.", "The remaining notes are on the crystal's structure and ground state.", "The gap of a halide in r²SCAN+rVV10 is typically 25 to 35% too narrow, by our tests.", "With spin–orbit coupling a gap in r²SCAN+rVV10 is usually too narrow, so it needn't be nearer the real one than the gap without."], "caution": "Some of these results are doubtful; see the notes after them.", "values": {"host_band_gap_eV": 3.22, "stable_charges": [1, 0, -1], "transition_levels": [{"charges": "+1/0", "above_valence_band_eV": null, "below_conduction_band_eV": null}, {"charges": "0/-1", "above_valence_band_eV": 1.53, "below_conduction_band_eV": 1.69, "kind": "hole localised at the defect"}], "formation_energy_with_fermi_level_at_valence_band_top_eV": {"+1": -0.01, "0": 0.26, "-1": 1.78}, "formation_energy_with_fermi_level_in_mid_gap_eV": 0.17, "growth_for_these_energies": {"chemical_potentials_from_elements_at_0_K_eV": {"Ge": -0.43, "As": 0.0}, "in_equilibrium_with": ["the phases into which the crystal would decompose, in its place", "elemental As", "solid AsI₃ from the Materials Project", "solid GeI₄ from the Materials Project"]}, "unpaired_electrons": {"+1": 0, "0": 1, "-1": 0}}, "structure": {"cell": {"a": 7.432, "c": 7.933}, "sites": [["Rb", "1a", 0, 0, 0], ["Mg", "1d", "1/3", "2/3", 0.5], ["As", "1f", "2/3", "1/3", 0.5], ["I", "6l", 0.3695, 0.003, 0.7104]], "relaxed_in": "r²SCAN+rVV10", "starting_structure": "a calculated one from the Alexandria database"}, "ground_state": {"method": "r²SCAN+rVV10", "program": "our DFT code", "energy_above_hull_meV_per_atom": 56, "magnetic_order": "none"}, "notes_on_the_results": {"notes": ["Aligned by the mean electrostatic potential, HSE06's valence-band top lies 0.28 eV below r²SCAN+rVV10's, and its conduction-band bottom 0.22 eV above r²SCAN+rVV10's, whose gap is 2.71 eV with the supercell's settings. These values leave out spin–orbit coupling, which narrows the ground state's gap by 0.27 eV. Unless it is said below, a deep level stays put while those edges move, so its depth changes by that edge's shift.", "The level (+1/0) isn't settled, since if the localised hole comes out too deep, it comes out too near the valence band. The crossing (+1/−1) doesn't depend on that, and lies 0.90 eV above the valence-band top. At the level (0/−1) the hole is localised on a single Ge (one with 6 I neighbours). Its energy is taken from the orbital that it empties, in the distorted cell with that orbital filled, since r²SCAN would spread it out, and moves with the valence-band top from r²SCAN to HSE06. In our tests holes that spread this far over their neighbours came out 0.2 to 0.3 eV too deep in a cell of the usual size.", "At a charge of −1, it has 6 I at 2.99 Å, where As had 6 I at 2.88 Å. At a charge of +1, it has 6 I at 2.77 Å, where As had 6 I at 2.88 Å. At a charge of 0 the defect has the localised hole. 29% of its orbital is on one Ge, with 64% in all on six I nearby. The Ge's 6 bonds to I, of 2.99 Å, shorten by 0.12 Å.", "By these energies the crystal can't form from I₂ at 1000 K and 1 bar (−1.06 eV for I), so, of the growths that its competing phases allow, the one that needs the least of that gas is taken, whether or not it is the best. These energies put the crystal 56 meV per atom above its competing phases of other formulas, so it is taken as level with them, which narrows the chemical potentials' range or fixes them.", "The following capture's numbers are only for information, and aren't settled, since the carrier is loosely trapped, and in GaN such a one's emission came out 0.8 eV too low. At a charge of 0 the defect can capture an electron from the conduction-band bottom, which frees 1.69 eV. The atoms then move, by 5.6 amu^½ Å in mass-weighted distance, and give 0.49 eV to phonons, so the emission peaks at 1.21 eV. Of that relaxation, 0.18 eV is the correction for the cell's size, mostly for the ions' polarisation beyond it. The motion and its forces are only those within the cell. By the forces that set off that motion, the phonons' mean energy is 16 meV, and so the Huang–Rhys factor is 30. That makes the band 0.21 eV wide at half its height in the cold, and 0.38 eV at 300 K. The two states' parabolas cross 0.75 eV up, which is the classical barrier to capture without light. Any error in HSE06's gap passes into these energies.", "By this method a hole also traps itself in the perfect crystal, by 0.43 eV, so no more than the rest of its depth binds it to the defect.", "These numbers aren't settled, and are only for information. Counted from the valence-band top, the runs put the level (+1/0) at 0.26 eV.", "With the Fermi level less than 0.01 eV above the valence-band top, or less than 1.44 eV below the conduction-band bottom, its energy is below zero, so it would form until it had pushed the Fermi level back. No growth is in equilibrium with so unstable a crystal. Its own atoms' chemical potentials are on average 0.06 eV higher than those that are used, and one element's may be many times that, which would shift the formation energies, but not the levels.", "Only the nearest neighbours are listed, so longer bonds may be left out. HSE06 often makes so wide a gap too narrow, by a few tenths of an eV or, in the widest, by over 2 eV, so levels may lie further from one edge or both than is given, and one just inside the true gap may be missed. The edges' error also passes into the formation energies of charged states, and of those with a shallow or localised carrier."]}, "run_times": {"this_property": ["Our DFT code, r²SCAN single point, 2 runs (9 atoms): 11 s (3×3×3 k-mesh) and 23 s (5×5×5 k-mesh) on 4 vCPUs (Intel Xeon).", "Our DFT code, r²SCAN single point with band energies, 4 runs (9 atoms): from 13 s (4×4×4 k-mesh, bands at 4 k-points) to 30 s (3×3×3 k-mesh, bands at 36 k-points) on 4 vCPUs (Intel Xeon), summing to 1.7 min.", "Our DFT code, HSE06 single point with band energies (9 atoms, 3×3×3 k-mesh, bands at 4 k-points): 74 s on 16 vCPUs (Intel Xeon).", "Our DFT code, r²SCAN DFPT Γ-point phonons, permittivity and Born charges with their ground state (9 atoms, 4×4×4 k-mesh, further k-points of its own for the field's response): 75 s on 16 vCPUs (Intel Xeon).", "pydefect, finite-size charge corrections, 14 runs: 2 to 4 s each on 4 vCPUs (AMD EPYC), summing to 41 s.", "Its runs, timed or not, include those on the perfect crystal, and any on an element, but not those behind its hull of competing phases."]}}